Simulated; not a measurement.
{"formula": "AgAu2O4", "space_group": "I4_1/a", "property": "electronic permittivity and Born charges", "method": {"name": "HSE06 perturbation theory, with the ions held, on the structure from r²SCAN, in its magnetic order", "program": "dft", "known_error": "In our tests of HSE06 on 15 magnetic insulators, beside four in which it gave no value or didn't finish, the electronic permittivity was typically 6% from the measured one, and no crystal's mean error was much over 10%, except in two compounds of Eu, whose values were 20 and 51% too high, but no tested crystal had a moment on a 4d or 5d metal."}, "notes": ["The indices and the reflectance, at normal incidence, hold well below the gap and above the vibrations, and the polarisability is by Clausius and Mossotti's relation. A single permittivity is a mean over directions, and the single index and the reflectance follow from the mean electronic permittivity. The principal indices are listed lowest first, and the birefringence is their spread.", "Tensors have x along a and y in the plane of a and b, and a Born tensor is that of the atom at its site's listed position, with a row for each direction of the field.", "The structure's stability wasn't tested in HSE06.", "The values leave out spin–orbit coupling.", "The remaining notes are on the crystal's structure and ground state.", "r²SCAN can choose the wrong magnetic order, or give one to a crystal that really has none."], "caution": "Some of these results are doubtful; see the notes after them.", "values": {"electronic_permittivity": 8.93, "refractive_index": 2.99, "principal_refractive_indices": [2.833, 3.063, 3.063], "birefringence": 0.23, "reflectance_below_the_gap": 0.249, "electronic_polarisability_Å3_per_formula_unit": 15.7, "electronic_permittivity_tensor": [[9.38, 0, 0], [0, 9.38, 0], [0, 0, 8.03]], "born_charges_e": [{"site": "Ag", "mean": 2.74, "tensor": [[3.35, -0.09, 0], [0.09, 3.35, 0], [0, 0, 1.54]]}, {"site": "Au", "mean": 2.06, "tensor": [[3.17, 0.56, -0.58], [0.06, -0.13, -0.34], [0.59, -0.05, 3.15]]}, {"site": "O", "mean": -1.72, "tensor": [[-1.43, -0.41, 0.89], [-0.2, -1.76, -0.6], [0.6, -0.9, -1.96]]}]}, "structure": {"origin_choice": 2, "cell": {"a": 5.854, "c": 10.6}, "sites": [["Ag", "4a", 0, 0.25, 0.125], ["Au", "8d", 0, 0, 0.5], ["O", "16f", 0.1891, 0.0405, 0.344]], "relaxed_in": "r²SCAN", "starting_structure": "a calculated one from the Open Quantum Materials Database"}, "ground_state": {"method": "r²SCAN", "program": "dft", "energy_above_hull_meV_per_atom": 0, "magnetic_order": "ferromagnetic"}, "notes_on_the_results": {"notes": ["Where the gap without exact exchange is narrow or closed, as it is here, HSE06's electronic permittivity can be far off.", "The remaining notes are on the crystal's structure and ground state.", "Without a U, the gap in r²SCAN of a compound with moments on an open d shell can be several times too narrow."]}, "run_times": {"this_property": ["HSE06 single point (14 atoms, 4×4×4 k-mesh, spin-polarised): 55 s on 16 vCPUs (Intel Xeon).", "HSE06 DFPT permittivity and Born charges with their ground state (14 atoms, 4×4×4 k-mesh, further k-points of its own for the field's response, spin-polarised): 9.3 min on 32 vCPUs (Intel Xeon).", "Together these used 5.2 vCPU-hours."]}}